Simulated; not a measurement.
{"formula": "Cs3Pu2ZrSe6", "space_group": "C2/m", "property": "magnetic ground state among collinear orders", "method": {"name": "r²SCAN+rVV10", "program": "dft", "known_error": "On compounds of Ce, Yb and the actinides in our tests, it told rightly whether a magnet has a net moment or is an antiferromagnet in 29 of 41, and gave moments to 30 of 43 that have no magnetic order."}, "notes": ["The moments are spins alone, and a site's is that within a sphere whose radius is about 0.4 of its atom's shortest bond.", "A label such as Se1 counts that element's sites, in the structure's order.", "The values with spin–orbit coupling rest on a further run, with no atom moved and the spins started along c. All the others leave it out. A small change in an actinide's spin doesn't show that the coupling matters little.", "The polarisation is averaged over about 0.1 eV.", "A partly filled 5f shell has several states in r²SCAN, and a calculation can end in one that is up to 0.1 eV per atom above the lowest, with another gap and another ranking of the magnetic orders. In our tests, r²SCAN's volumes for metals with moments on plutonium ran from 6% too small to 10% too large.", "The moments on plutonium are the spins alone, without the orbital moment, which opposes the spin and is usually as large or larger. The real moments on plutonium, and their order, may be quite different, and in many such metals they vanish. With five 5f electrons plutonium's real moment is about 1 μB at most, and with six it is zero, so a larger spin here doesn't mean a larger real moment.", "r²SCAN+rVV10 can give a metal moments that are too large, or that the real one lacks, and can choose the wrong order."], "caution": "Some of these results are doubtful; see the notes after them.", "structure": {"cell": {"a": 7.267, "b": 12.726, "c": 8.646, "beta": 106.55}, "sites": [["Cs", "2a", 0, 0, 0], ["Cs", "4g", 0, 0.3283, 0], ["Pu", "4h", 0, 0.1659, 0.5], ["Zr", "2d", 0, 0.5, 0.5], ["Se", "4i", 0.2483, 0, 0.6887], ["Se", "8j", 0.2179, 0.3441, 0.6857]], "relaxed_in": "r²SCAN+rVV10", "starting_structure": "a calculated one from the Alexandria database"}, "values": {"magnetic_order": "ferromagnetic", "kind_of_order_is_decided_in_this_method": false, "net_moment_μB_per_formula_unit": 11.0, "magnetisation_T": 0.33, "site_moments_μB": {"Pu": 5.01, "Zr": 0.24, "Se1": -0.05, "Se2": -0.04}, "spin_polarisation_at_fermi_level_percent": 100, "whole_band_gap_of_the_insulating_spin_eV": 2.22, "with_spin_orbit": {"sizes_of_spin_moments_μB": {"Pu": 4.79, "Zr": 0.28}, "net_spin_moment_μB_per_formula_unit": 10.68}, "without_it_on_the_same_k_points": {"sizes_of_spin_moments_μB": {"Pu": 5.01, "Zr": 0.24}, "net_spin_moment_μB_per_formula_unit": 11.0}, "list_of_orders": [{"order": "spins opposed in none of the Pu–Pu pairs at 4.22 Å and all at 8.64 Å", "energy_meV_per_magnetic_atom": -0.7}, {"order": "parallel spins", "energy_meV_per_magnetic_atom": 0}, {"order": "spins opposed in 2/3 of the Pu–Pu pairs at 4.22 Å and half at 8.64 Å", "energy_meV_per_magnetic_atom": 16.5}, {"order": "spins opposed in 1/3 of the Pu–Pu pairs at 4.22 Å and all at 8.64 Å", "energy_meV_per_magnetic_atom": 22}, {"order": "spins opposed in all of the Pu–Pu pairs at 4.22 Å and none at 8.64 Å", "energy_meV_per_magnetic_atom": 45}]}, "ground_state": {"method": "r²SCAN+rVV10", "program": "dft", "energy_above_hull_meV_per_atom": 28}, "notes_on_the_results": {"notes": ["By their coarse meshes of k-points, the list's energies can be several meV off.", "The magnetic order is undecided, since the lowest states are too close to rank with confidence. One of them has opposed spins and no net moment, and the values are for another.", "This is the lowest state found from 11 collinear starts. The list's distances and energies, per Pu, are from rougher runs with fewer k-points, on the structure relaxed from parallel spins. With the full k-points, and relaxed only where that promised a gain, the best other state lies 0.4 meV per Pu higher. The list leaves out further states, from +23 up.", "It is a half-metal, with its gap in the minority spin. DFT can miss strong correlation in the 5f bands of plutonium, so the real states at the Fermi level may be quite different."]}}